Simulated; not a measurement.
{"formula": "Ta2CN", "space_group": "P4/mmm", "property": "pair of antisites", "of": {"defect": "C and N on each other's sites", "charge": 0}, "method": {"name": "r²SCAN supercell, relaxed in a fixed cell", "program": "dft", "known_error": "It wasn't checked against measurement; in seven tests a larger cell changed it by up to 0.34 eV, and may change it by more where the two atoms aren't neighbours or leave their sites."}, "notes": ["The values leave out spin–orbit coupling."], "values": {"energy_to_exchange_two_nearby_atoms_eV": null}, "structure": {"cell": {"a": 3.129, "c": 4.434}, "sites": [["Ta", "1a", 0, 0, 0], ["Ta", "1d", 0.5, 0.5, 0.5], ["C", "1b", 0, 0, 0.5], ["N", "1c", 0.5, 0.5, 0]], "relaxed_in": "r²SCAN", "starting_structure": "an ordered model of a disordered alloy, made by putting other elements into a structure from the Materials Project or the Crystallography Open Database and relaxing it with the learned potential PET-OMat"}, "ground_state": {"method": "r²SCAN", "program": "dft", "energy_above_hull_meV_per_atom": 178, "magnetic_order": "none"}, "notes_on_the_results": {"notes": ["Its energy isn't settled. The crystal itself has a lower form, into which the defect lets it relax. With both atoms back on their own sites, the supercell of 68 atoms relaxes to 8 meV per atom under the crystal, or 0.55 eV in all. There Ta has moved furthest, by 0.17 Å, and to within 0.1 Å the space group is P1. In a metal, so small a gain may come from the sampling of k-points. In a supercell of 68 atoms that repeats every 9.4 Å, the calculation gave −0.58 eV for the exchange of C–N (3.13 Å). The swap is set against the supercell relaxed without it, which lies 0.55 eV under the undistorted crystal. A lone swap's energy in this crystal may be very different, so nothing here counts as a value. A learned potential (PET-OMat) finds the crystal itself ready to distort, as DFT does, so DFT started from the undistorted crystal. Other minima weren't looked for, and one may be lower.", "The remaining notes are on the crystal's structure and ground state.", "Another structure of this formula, one from the Materials Project in space group I4_1/amd, lies 20 meV per atom below the crystal."]}, "run_times": {"this_property": ["The learned potential PET-OMat, relaxations of a supercell with an antisite pair (68 atoms, 1 defect position): 24 s on 16 vCPUs (AMD EPYC).", "r²SCAN relaxation in a fixed cell, 2 runs (68 atoms, 3×3×3 k-mesh): 91 s (7 steps) and 2.3 min (11 steps) on 16 vCPUs (AMD EPYC).", "r²SCAN single point, 5 runs: from 18 s (4 atoms, 3,570 k-points) to 4.5 min (68 atoms, 210 k-points) on 16 vCPUs (AMD EPYC), summing to 11 min.", "r²SCAN single point (4 atoms, 459 k-points): 10 s on 4 vCPUs (AMD EPYC).", "Together these used 4.1 vCPU-hours.", "Its runs, timed or not, include those on the perfect crystal."]}}